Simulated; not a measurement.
{"formula": "Sc3Ni2Ru", "space_group": "P4/mmm", "property": "orbital make-up of the electronic states", "method": {"name": "r²SCAN, with Löwdin's projections of the states", "program": "our DFT code", "known_error": "In our tests on 61 crystals, our DFT code and VASP agreed within 0.05 eV on a centre and 1 point on a share nine times in ten, but another choice of orbitals often changes a share by 10 to 60% of itself, and typically moves a centre by 0.1 eV, or by 0.3 for an early metal's d and 0.7 for a metal's p."}, "notes": ["Our DFT code projects the states on free atoms' orbitals, made orthogonal by Löwdin's method, and our own script averages over energy, so counts and shares are approximate.", "A shell's centre is the mean energy of the middle 80% of its filled states, over all its element's atoms, and its marks are the means around their 10% and 90% points. Its count includes its share of the bonds, so a formally empty shell has one too.", "Energies are from the Fermi level, and states are counted down to −12 eV, or −17 for Sc 3d. A shell may have gaps between its marks, so its centre is a mean and needn't be a level. Weight in a distant band can pull a mark far out, and the centre too.", "Densities of states are of both spins, and are converged to about 5%, except beside narrow peaks and in dips. Those at the Fermi level are averaged over about 0.1 eV, so beside a steep edge they take in its tail.", "The rest of the states lies in shells that aren't named, such as most elements' outer s, or in no orbital, as between the atoms. Most metals' empty p shells aren't projected on, so their neighbours' counts and shares take in part of that weight.", "The d shell of Sc is wide enough to take in part of the neighbours' states, so its weight in the filled states and at the Fermi level can be too high."], "values": {"filled_shells": {"Sc 3d": {"electrons_per_atom": 1.9, "centre_eV": -2.19, "lower_mark_eV": -3.7, "upper_mark_eV": -0.6}, "Ni 3d": {"electrons_per_atom": 8.9, "centre_eV": -2.1, "lower_mark_eV": -2.9, "upper_mark_eV": -1.3}, "Ru 4d": {"electrons_per_atom": 7.6, "centre_eV": -2.14, "lower_mark_eV": -3.4, "upper_mark_eV": -1.1}}, "states_at_the_fermi_level_per_eV_per_atom": 0.59, "mean_states_per_eV_per_atom_in_ranges_from_the_fermi_level": {"−1.5 to 0 eV": 0.78, "−0.3 to 0 eV": 0.41, "0 to 0.3 eV": 0.61, "0 to 1.5 eV": 0.79}, "shares_at_the_fermi_level_percent": {"Sc 3d": 41, "Ni 3d": 27, "Ru 4d": 9, "the rest": 24}, "states_at_the_fermi_level_per_eV_per_atom_of_its_element": {"Sc 3d": 0.48, "Ni 3d": 0.47, "Ru 4d": 0.31}}, "structure": {"cell": {"a": 3.197, "c": 9.29}, "sites": [["Sc", "1a", 0, 0, 0], ["Sc", "2g", 0, 0, 0.3336], ["Ni", "2h", 0.5, 0.5, 0.1612], ["Ru", "1d", 0.5, 0.5, 0.5]], "relaxed_in": "r²SCAN", "starting_structure": "a calculated one from the Open Quantum Materials Database"}, "ground_state": {"method": "r²SCAN", "program": "our DFT code", "energy_above_hull_meV_per_atom": 5, "magnetic_order": "none"}, "notes_on_the_results": {"notes": ["Within 1.5 eV of the Fermi level the density of states, per eV and atom and averaged over about 0.1 eV, is highest (1.47) at the lower end of that range. Within 1.5 eV of the Fermi level it is lowest (0.35) at −0.25 eV."]}, "run_times": {"this_property": ["Our DFT code, r²SCAN single point with density of states (6 atoms, 484 k-points, 3,087-point k-mesh for the density of states): 31 s on 4 vCPUs (AMD EPYC)."]}}